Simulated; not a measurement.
{"series": "Responses to fields and strains: AlN with n In on cation sites and n Lu on cation sites, in a cell of 48 formula units, stress-free", "what_changes": "the number n", "about": "These values are gathered from the members' own records, and the series may have further members that aren't given here. A pair of members is compared in the methods that have both. The methods disagree on it if two put it in opposite orders, each by more than any stated margin, and it's otherwise too close to tell if one is within that margin. Signs are counted likewise. A percentage is null where the mean size is within the margin. Agreement between methods doesn't show that they're right.", "quantities": [{"quantity": "the wurtzite phase's static permittivity along c", "methods_and_checks": ["DFT, for one domain at 0 K, from structures that the learned potential PET-MAD proposed. Each functional has its own relaxations. Against measurements, the static permittivity of stress-free cells in r²SCAN+rVV10 had errors of −35 to +15% (9 values) in AlN and its alloys."], "members": [{"member": "n = 0 (Al48N48)", "r²SCAN+rVV10": 9.15, "r²SCAN": 9.17, "PBEsol": 9.79, "LDA": 9.53, "HSE06": 9.15}, {"member": "n = 2 (Al44In2Lu2N48)", "r²SCAN+rVV10": 9.67, "r²SCAN": 9.7, "PBEsol": 10.34, "LDA": 10.06, "HSE06": 9.66}, {"member": "n = 4 (Al40In4Lu4N48)", "r²SCAN+rVV10": 10.17, "r²SCAN": 10.21, "PBEsol": 10.85, "LDA": 10.55, "HSE06": 10.13}], "agreement": {"margin": 0.05, "all methods": {"on_each_member's_sign": {"agree": 3, "disagree": 0}, "on_each_pair's_order": {"agree": 3, "disagree": 0}}, "r²SCAN against r²SCAN+rVV10": {"on_each_member's_sign": {"agree": 3, "disagree": 0}, "on_each_pair's_order": {"agree": 3, "disagree": 0}, "mean_difference": 0.03, "mean_absolute_difference_as_percent_of_the_mean_size": 0.3, "mean_absolute_difference_in_changes_between_members_as_percent_of_their_mean_size": 2.0}, "PBEsol against r²SCAN+rVV10": {"on_each_member's_sign": {"agree": 3, "disagree": 0}, "on_each_pair's_order": {"agree": 3, "disagree": 0}, "mean_difference": 0.663, "mean_absolute_difference_as_percent_of_the_mean_size": 6.9, "mean_absolute_difference_in_changes_between_members_as_percent_of_their_mean_size": 3.9}, "LDA against r²SCAN+rVV10": {"on_each_member's_sign": {"agree": 3, "disagree": 0}, "on_each_pair's_order": {"agree": 3, "disagree": 0}, "mean_difference": 0.383, "mean_absolute_difference_as_percent_of_the_mean_size": 4.0, "mean_absolute_difference_in_changes_between_members_as_percent_of_their_mean_size": 1.0}, "HSE06 against r²SCAN+rVV10": {"on_each_member's_sign": {"agree": 3, "disagree": 0}, "on_each_pair's_order": {"agree": 3, "disagree": 0}, "mean_difference": -0.0167, "mean_absolute_difference_as_percent_of_the_mean_size": 0.2, "mean_absolute_difference_in_changes_between_members_as_percent_of_their_mean_size": 3.9}}}, {"quantity": "the wurtzite phase's e33, in C/m²", "methods_and_checks": ["DFT, for one domain at 0 K, from structures that the learned potential PET-MAD proposed. Each functional has its own relaxations. Against measurements, the constants e of stress-free cells in r²SCAN+rVV10 had errors of −13 to +24% (14 values) in AlN and its alloys."], "members": [{"member": "n = 0 (Al48N48)", "r²SCAN+rVV10": 1.51, "r²SCAN": 1.46, "PBEsol": 1.59, "LDA": 1.64, "HSE06": 1.53}, {"member": "n = 2 (Al44In2Lu2N48)", "r²SCAN+rVV10": 1.56, "r²SCAN": 1.51, "PBEsol": 1.62, "LDA": 1.69, "HSE06": 1.58}, {"member": "n = 4 (Al40In4Lu4N48)", "r²SCAN+rVV10": 1.56, "r²SCAN": 1.51, "PBEsol": 1.61, "LDA": 1.67, "HSE06": 1.57}], "agreement": {"margin": 0.015, "all methods": {"on_each_member's_sign": {"agree": 3, "disagree": 0}, "on_each_pair's_order": {"agree": 2, "disagree": 0, "too_close_to_tell": 1}}, "r²SCAN against r²SCAN+rVV10": {"on_each_member's_sign": {"agree": 3, "disagree": 0}, "on_each_pair's_order": {"agree": 2, "disagree": 0, "too_close_to_tell": 1}, "mean_difference": -0.05, "mean_absolute_difference_as_percent_of_the_mean_size": 3.2, "mean_absolute_difference_in_changes_between_members_as_percent_of_their_mean_size": 0.0}, "PBEsol against r²SCAN+rVV10": {"on_each_member's_sign": {"agree": 3, "disagree": 0}, "on_each_pair's_order": {"agree": 2, "disagree": 0, "too_close_to_tell": 1}, "mean_difference": 0.0633, "mean_absolute_difference_as_percent_of_the_mean_size": 4.1, "mean_absolute_difference_in_changes_between_members_as_percent_of_their_mean_size": 60.0}, "LDA against r²SCAN+rVV10": {"on_each_member's_sign": {"agree": 3, "disagree": 0}, "on_each_pair's_order": {"agree": 2, "disagree": 0, "too_close_to_tell": 1}, "mean_difference": 0.123, "mean_absolute_difference_as_percent_of_the_mean_size": 8.0, "mean_absolute_difference_in_changes_between_members_as_percent_of_their_mean_size": 40.0}, "HSE06 against r²SCAN+rVV10": {"on_each_member's_sign": {"agree": 3, "disagree": 0}, "on_each_pair's_order": {"agree": 2, "disagree": 0, "too_close_to_tell": 1}, "mean_difference": 0.0167, "mean_absolute_difference_as_percent_of_the_mean_size": 1.1, "mean_absolute_difference_in_changes_between_members_as_percent_of_their_mean_size": 20.0}}}, {"quantity": "the wurtzite phase's d33 with its plane clamped, in pm/V", "methods_and_checks": ["DFT, for one domain at 0 K, from structures that the learned potential PET-MAD proposed. Each functional has its own relaxations. Against measurements, the constants d of stress-free cells in r²SCAN+rVV10 had errors of −22 to +28% (9 values) in AlN and its alloys."], "members": [{"member": "n = 0 (Al48N48)", "r²SCAN+rVV10": 3.92, "r²SCAN": 3.81, "PBEsol": 4.48, "LDA": 4.43, "HSE06": 4.02}, {"member": "n = 2 (Al44In2Lu2N48)", "r²SCAN+rVV10": 4.45, "r²SCAN": 4.32, "PBEsol": 5.0, "LDA": 4.96, "HSE06": 4.54}, {"member": "n = 4 (Al40In4Lu4N48)", "r²SCAN+rVV10": 4.75, "r²SCAN": 4.61, "PBEsol": 5.28, "LDA": 5.23, "HSE06": 4.82}], "agreement": {"margin": 0.05, "all methods": {"on_each_member's_sign": {"agree": 3, "disagree": 0}, "on_each_pair's_order": {"agree": 3, "disagree": 0}}, "r²SCAN against r²SCAN+rVV10": {"on_each_member's_sign": {"agree": 3, "disagree": 0}, "on_each_pair's_order": {"agree": 3, "disagree": 0}, "mean_difference": -0.127, "mean_absolute_difference_as_percent_of_the_mean_size": 2.9, "mean_absolute_difference_in_changes_between_members_as_percent_of_their_mean_size": 3.6}, "PBEsol against r²SCAN+rVV10": {"on_each_member's_sign": {"agree": 3, "disagree": 0}, "on_each_pair's_order": {"agree": 3, "disagree": 0}, "mean_difference": 0.547, "mean_absolute_difference_as_percent_of_the_mean_size": 12.5, "mean_absolute_difference_in_changes_between_members_as_percent_of_their_mean_size": 3.6}, "LDA against r²SCAN+rVV10": {"on_each_member's_sign": {"agree": 3, "disagree": 0}, "on_each_pair's_order": {"agree": 3, "disagree": 0}, "mean_difference": 0.5, "mean_absolute_difference_as_percent_of_the_mean_size": 11.4, "mean_absolute_difference_in_changes_between_members_as_percent_of_their_mean_size": 3.6}, "HSE06 against r²SCAN+rVV10": {"on_each_member's_sign": {"agree": 3, "disagree": 0}, "on_each_pair's_order": {"agree": 3, "disagree": 0}, "mean_difference": 0.0867, "mean_absolute_difference_as_percent_of_the_mean_size": 2.0, "mean_absolute_difference_in_changes_between_members_as_percent_of_their_mean_size": 3.6}}}, {"quantity": "the wurtzite phase's thickness coupling kt², in %", "methods_and_checks": ["DFT, for one domain at 0 K, from structures that the learned potential PET-MAD proposed. Each functional has its own relaxations. Against measurements, the coupling of stress-free cells in r²SCAN+rVV10 had errors of −4 to +94% (7 values) in AlN and its alloys."], "members": [{"member": "n = 0 (Al48N48)", "r²SCAN+rVV10": 6.8, "r²SCAN": 6.4, "PBEsol": 7.6, "LDA": 7.9, "HSE06": 7.1}, {"member": "n = 2 (Al44In2Lu2N48)", "r²SCAN+rVV10": 7.5, "r²SCAN": 7.1, "PBEsol": 8.1, "LDA": 8.6, "HSE06": 7.7}, {"member": "n = 4 (Al40In4Lu4N48)", "r²SCAN+rVV10": 7.6, "r²SCAN": 7.1, "PBEsol": 8.1, "LDA": 8.6, "HSE06": 7.8}], "agreement": {"margin": 0.15, "all methods": {"on_each_member's_sign": {"agree": 3, "disagree": 0}, "on_each_pair's_order": {"agree": 2, "disagree": 0, "too_close_to_tell": 1}}, "r²SCAN against r²SCAN+rVV10": {"on_each_member's_sign": {"agree": 3, "disagree": 0}, "on_each_pair's_order": {"agree": 2, "disagree": 0, "too_close_to_tell": 1}, "mean_difference": -0.433, "mean_absolute_difference_as_percent_of_the_mean_size": 5.9, "mean_absolute_difference_in_changes_between_members_as_percent_of_their_mean_size": 12.5}, "PBEsol against r²SCAN+rVV10": {"on_each_member's_sign": {"agree": 3, "disagree": 0}, "on_each_pair's_order": {"agree": 2, "disagree": 0, "too_close_to_tell": 1}, "mean_difference": 0.633, "mean_absolute_difference_as_percent_of_the_mean_size": 8.7, "mean_absolute_difference_in_changes_between_members_as_percent_of_their_mean_size": 37.5}, "LDA against r²SCAN+rVV10": {"on_each_member's_sign": {"agree": 3, "disagree": 0}, "on_each_pair's_order": {"agree": 2, "disagree": 0, "too_close_to_tell": 1}, "mean_difference": 1.07, "mean_absolute_difference_as_percent_of_the_mean_size": 14.6, "mean_absolute_difference_in_changes_between_members_as_percent_of_their_mean_size": 12.5}, "HSE06 against r²SCAN+rVV10": {"on_each_member's_sign": {"agree": 3, "disagree": 0}, "on_each_pair's_order": {"agree": 2, "disagree": 0, "too_close_to_tell": 1}, "mean_difference": 0.233, "mean_absolute_difference_as_percent_of_the_mean_size": 3.2, "mean_absolute_difference_in_changes_between_members_as_percent_of_their_mean_size": 12.5}}}, {"quantity": "the wurtzite phase's C33, in GPa", "methods_and_checks": ["DFT, for one domain at 0 K, from structures that the learned potential PET-MAD proposed. Each functional has its own relaxations. Against measurements, the stiffness of stress-free cells in r²SCAN+rVV10 had errors of −16 to +14% (19 values) in AlN and its alloys."], "members": [{"member": "n = 0 (Al48N48)", "r²SCAN+rVV10": 384.0, "r²SCAN": 384.0, "PBEsol": 354.0, "LDA": 371.0, "HSE06": 381.0}, {"member": "n = 2 (Al44In2Lu2N48)", "r²SCAN+rVV10": 352.0, "r²SCAN": 351.0, "PBEsol": 325.0, "LDA": 340.0, "HSE06": 348.0}, {"member": "n = 4 (Al40In4Lu4N48)", "r²SCAN+rVV10": 329.0, "r²SCAN": 328.0, "PBEsol": 305.0, "LDA": 320.0, "HSE06": 326.0}], "agreement": {"margin": 1.5, "all methods": {"on_each_member's_sign": {"agree": 3, "disagree": 0}, "on_each_pair's_order": {"agree": 3, "disagree": 0}}, "r²SCAN against r²SCAN+rVV10": {"on_each_member's_sign": {"agree": 3, "disagree": 0}, "on_each_pair's_order": {"agree": 3, "disagree": 0}, "mean_difference": -0.667, "mean_absolute_difference_as_percent_of_the_mean_size": 0.2, "mean_absolute_difference_in_changes_between_members_as_percent_of_their_mean_size": 1.8}, "PBEsol against r²SCAN+rVV10": {"on_each_member's_sign": {"agree": 3, "disagree": 0}, "on_each_pair's_order": {"agree": 3, "disagree": 0}, "mean_difference": -27.0, "mean_absolute_difference_as_percent_of_the_mean_size": 7.6, "mean_absolute_difference_in_changes_between_members_as_percent_of_their_mean_size": 10.9}, "LDA against r²SCAN+rVV10": {"on_each_member's_sign": {"agree": 3, "disagree": 0}, "on_each_pair's_order": {"agree": 3, "disagree": 0}, "mean_difference": -11.3, "mean_absolute_difference_as_percent_of_the_mean_size": 3.2, "mean_absolute_difference_in_changes_between_members_as_percent_of_their_mean_size": 7.3}, "HSE06 against r²SCAN+rVV10": {"on_each_member's_sign": {"agree": 3, "disagree": 0}, "on_each_pair's_order": {"agree": 3, "disagree": 0}, "mean_difference": -3.33, "mean_absolute_difference_as_percent_of_the_mean_size": 0.9, "mean_absolute_difference_in_changes_between_members_as_percent_of_their_mean_size": 1.8}}}]}